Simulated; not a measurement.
{"formula": "Cu2MnSnSe4", "space_group": "I-42m", "property": "magnetocrystalline anisotropy and orbital moments", "method": {"name": "r²SCAN with spin–orbit coupling, in the projected form, by second variation", "program": "dft", "known_error": "On insulators with first-row d³ or high-spin d⁵ ions in our tests, it missed the measured anisotropy by up to 0.35 meV per magnetic atom. On eight of those in the DFT code, second variation missed by up to 0.13 meV, which was half of that crystal's measured value, and gave the wrong sign for one with a tiny anisotropy. r²SCAN has no unique form for spins that can tilt. On 60 random magnets with small cells, in the DFT code but with older PAW data and coarser k-meshes, the spin–orbit part in its multicollinear form, which we trust less, differed from the projected form's by a median of 21%, and had the other sign for 6. In the projected form, second variation came within 10% of self-consistent runs for 56 of the 58 of those that had both."}, "notes": ["These values belong to the calculated collinear order, which may well not be the real one, and another order would have others.", "In the calculated order, spins are opposed in half of the Mn–Mn pairs at 5.76 Å and in half at 7.01 Å. The real crystal's pattern can be another.", "The anisotropy is for 0 K, and includes the dipolar energy. We haven't tested the orbital moments against measurements.", "The remaining notes are on the crystal's structure and ground state.", "The ground state's band edges weren't searched for again with spin–orbit coupling, so its gap with that may be too wide. The ground state's two gaps alone don't show whether spin–orbit coupling has inverted the bands.", "r²SCAN can choose the wrong magnetic order, or give one to a crystal that really has none."], "caution": "The crystal's structure or ground state is in some doubt; see the notes after the results.", "structure": {"cell": {"a": 5.763, "c": 11.413}, "sites": [["Cu", "4d", 0, 0.5, 0.25], ["Mn", "2a", 0, 0, 0], ["Sn", "2b", 0, 0, 0.5], ["Se", "8i", 0.2468, 0.2468, 0.1362]], "relaxed_in": "r²SCAN", "starting_structure": "a calculated one from the Materials Project"}, "values": {"anisotropy_constant_MJ_per_m3": 0.11, "anisotropy_energy_meV_per_magnetic_atom": 0.13, "easy_axis": "[0 0.05 1]", "hard_axis": "[0 1 −0.01]", "direction_is_clear_of_the_known_error": false, "orbital_moments_μB": {"spins along [0 0.05 1]": {"Mn": 0.013}, "spins along a": {"Mn": 0.011}}}, "ground_state": {"method": "r²SCAN", "program": "dft", "energy_above_hull_meV_per_atom": 12, "magnetic_order": "antiferromagnetic"}, "notes_on_the_results": {"notes": ["Spin–orbit coupling is added to the collinear state by second variation. In r²SCAN the spin moments within atomic spheres are Mn ±4.26 μB. Without spin–orbit coupling, and on a rough k-mesh, the gap is about 0.2 eV.", "The easiest direction comes out as [0 0.05 1]. Spins along a cost 0.130 meV per magnetic atom more, and along [0 1 −0.01], the hardest, 0.171. The barrier between the first two is K = 0.110 MJ/m³, to within about 0.004 from the k-points and their smearing. In our tests on insulators semilocal functionals have missed by as much as this K, so which direction is easiest is in some doubt. The order has less symmetry than the crystal, and this is for the domain whose spins are reversed by the shortest step along b and kept by that along a.", "In meV per magnetic atom, the energy along a less that along [0 0.05 1] is made of +0.143 from spin–orbit coupling in second variation and −0.013 from the dipolar fields between the atoms (without a sample's shape). Half the change in each element's spin–orbit energy is Cu +0.001, Mn +0.093, Sn +0.023, Se +0.027. That splits what two elements cause together equally between them, and would add up to the first part if second order were exact.", "Orbital moments are means over a site's atoms, projected on orthogonalised (Löwdin) atomic orbitals, in second variation, and positive where parallel to the atom's spin.", "The dipolar part is summed over the spin density of the run without spin–orbit coupling. It leaves out each atom's field on itself, taking an atom to be all the points that lie nearest to it. With touching spheres as the atoms, it would be −0.014 meV per magnetic atom, in place of −0.013.", "In its projected form, r²SCAN sees the spin density only along the direction that is being tested, so a tilt of the spins away from that direction has no exchange field.", "The finest k-mesh has 480 points, with a smearing of 0.05 eV. The directions are compared by their free energies at that smearing. The PAW data and the cutoff, of 528 eV, are the defaults of the DFT code.", "The remaining notes are on the crystal's structure and ground state.", "Calculated moments can open a gap as narrow as this crystal's in one that is really a metal, as r²SCAN's do in TaSe₂, though a real gap may also be wider."]}, "run_times": {"this_property": ["r²SCAN single point (16 atoms, 60 k-points, spin-polarised): 23 s on 8 vCPUs (Intel Xeon).", "NumPy and SciPy, dipolar sum over the spin density: 6 s on 8 vCPUs (Intel Xeon).", "r²SCAN single point with force-theorem magnetic anisotropy, continued from the converged state, 2 runs (16 atoms, 60 k-points, spin-polarised): 75 s and 5.0 min (480-point k-mesh for the non-self-consistent bands) on 8 vCPUs (Intel Xeon).", "Together these used 54 vCPU-minutes."]}}